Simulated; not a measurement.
{"formula": "Rb2Ca2UO6", "space_group": "C2/m", "property": "spin–orbit splittings at the band edges", "method": {"name": "r²SCAN with spin–orbit coupling", "program": "dft", "known_error": "In our tests on 11 semiconductors with no atom heavier than tellurium, r²SCAN's split-off energies were typically 5% under the measured ones (in Carrier and Wei, arXiv:cond-mat/0403409), while its gaps are usually too narrow, and its spin splittings have had only one test against measurement (Sakano et al., arXiv:1205.3005)."}, "notes": ["The bands, and so the gap, were made self-consistent with spin–orbit coupling, with no atom moved.", "The crystal has an inversion, which with time reversal keeps every level twofold, so no band's spins are split.", "Coordinates of k are in the reciprocal axes of the conventional cell.", "The remaining notes are on the crystal's structure and ground state.", "Where empty 5f levels set the gap, that in r²SCAN can be far narrower than a hybrid functional's, and we haven't tested it against measurement.", "With spin–orbit coupling a gap in r²SCAN is usually too narrow, so it needn't be nearer the real one than the gap without."], "values": {"r²SCAN_gap_without_the_coupling_eV": 2.57, "r²SCAN_gap_with_the_coupling_eV": 2.24, "valence_top_at": "near k = (0.25, 1, −0.13)", "conduction_bottom_at": "Γ", "valence_spin_splitting_meV": 0, "valence_spin_splitting_coefficient_α_eV_Å": 0, "conduction_spin_splitting_meV": 0, "conduction_spin_splitting_coefficient_α_eV_Å": 0}, "structure": {"cell": {"a": 6.042, "b": 10.266, "c": 6.891, "beta": 108.34}, "sites": [["Rb", "4g", 0, 0.175, 0], ["Ca", "4h", 0, 0.3358, 0.5], ["U", "2c", 0, 0, 0.5], ["O", "4i", 0.2334, 0, 0.3313], ["O", "8j", 0.2055, 0.1526, 0.6676]], "relaxed_in": "r²SCAN", "starting_structure": "a calculated one from the Alexandria database"}, "ground_state": {"method": "r²SCAN", "program": "dft", "energy_above_hull_meV_per_atom": 34, "magnetic_order": "none"}, "notes_on_the_results": {"notes": ["Without the coupling, the valence edge at the zone-boundary point k = (0, 1, 0) has three levels within 261 meV. With it, the second pair of levels there lies 398 meV lower than the first, and the third 522 meV lower. The closest fit to one threefold level has a split-off energy of 264 meV. That doesn't count as a value, since the fit misses one of the levels by 118 meV.", "Without the coupling, the conduction edge isn't a threefold level that lies clear of the other bands, so it gets no split-off energy."]}, "run_times": {"this_property": ["r²SCAN+SOC single point with band energies (11 atoms, 48 k-points, with a search for the band edges over many further k-points): 18 s on 16 vCPUs (Intel Xeon)."]}}